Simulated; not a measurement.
{"material": "amorphous Sn₀.₈Hf₀.₂O₂ on GaN", "family": "amorphous insulators on GaN and silicon carbide", "design": {"channel": "GaN", "host": "Sn", "guest": "Hf", "share": 0.2, "nitrogen": 0}, "what": "one periodic stack of amorphous Sn₀.₈Hf₀.₂O₂ and GaN(0001), with two interfaces", "formula": "Ga120Hf8Sn32H18N120O89", "method": "Quenched from the melt with the learned potential PET-MAD, and partly relaxed in r²SCAN with the channel's inner planes held. The barriers use this stack's line-up, HSE06 edges for the channel, and dielectric-dependent PBE0 edges for the vibrating glass. The channel is two mirrored halves, whose backs are capped with hydrogen and face each other across a gap.", "check_against_measurements": {"summary": "Barriers for holes were compared with 18 photoemission values from three groups, mostly of simple oxides on GaN. A change of insulator within one group's values was 0.63 eV off, against 1.03 eV for predicting no change, but among the metal oxides alone it was hardly better than predicting no change. Barriers for electrons failed the same check (1.6 eV off, no better than no change), and oxynitrides, the interface's own dipole and the other properties are unchecked.", "properties": {"barrier for holes": {"bar": "missed, with an error in a change of 0.63 eV, where 0.5 was allowed and predicting no change gives 1.03", "least_change_taken_as_resolved": "0.65 eV"}}, "failed": {"barrier for electrons": "an error in a change of 1.63 eV, against a bar of 0.50 and 1.60 for predicting no change"}}, "known_limit": "Against 12 measured cases on GaN and SiC, ten of this method's conduction edges were within about 0.8 eV, as often high as low. MgO's was about 3 eV too low, and that of an oxide of Al and Ti 1.5 eV too high. So a change in the barrier for electrons between insulators was no better than predicting none.", "caveats": ["By our own rule, a cell is partly crystallised if its cations' strongest Bragg peak is over half a perfect crystal's. Glassy ones have 0.15 to 0.4 of it, and some lie between.", "The hybrid's gaps of these glasses can miss those of real films by about 2 eV either way. Silica's is 9.9 eV against a measured 8.9 (Afanas'ev and Stesmans, 2000), and MgO's barriers on GaN are 2.3 eV for holes and 0.1 for electrons, against a measured 1.2 and 2.8 (Supardan and colleagues, 2019)."], "quench_ps": 13.8, "partly_crystallised": false, "strongest_bragg_peak_of_the_cations": 0.233, "barriers_ev": {"electrons": -0.745, "holes": 1.193}, "r2scan_gap_at_one_k_point_ev": 1.526, "largest_force_left_ev_angstrom": 0.036, "structure_from_learned_potential": {"lattice_angstrom": [[9.567, 5.524, 0.0], [-9.567, 5.524, 0.0], [0.0, 0.0, 47.014]], "sites_fractional": [["Ga", 0.0054, 0.5076, 0.5958], ["Ga", 0.1697, 0.8389, 0.5964], ["Ga", 0.0072, 0.0026, 0.5964], ["Ga", 0.168, 0.3369, 0.5982], ["Ga", 0.3384, 0.6712, 0.598], ["Ga", 0.3349, 0.1753, 0.5961], ["Ga", 0.5018, 0.5044, 0.5964], ["Ga", 0.6727, 0.8417, 0.596], ["Ga", 0.5043, 0.0045, 0.597], ["Ga", 0.6695, 0.3352, 0.5972], ["Ga", 0.8343, 0.6636, 0.5976], ["Ga", 0.8367, 0.1726, 0.5942], ["N", 0.1736, 0.6739, 0.5833], ["N", 0.337, 0.007, 0.5838], ["N", 0.1699, 0.1739, 0.5825], ["N", 0.3336, 0.5034, 0.5834], ["N", 0.5028, 0.8375, 0.5832], ["N", 0.5045, 0.3395, 0.583], ["N", 0.6701, 0.672, 0.5839], ["N", 0.8402, 0.0052, 0.583], ["N", 0.6679, 0.1693, 0.5822], ["N", 0.8357, 0.4985, 0.5825], ["N", 0.9997, 0.831, 0.5831], ["N", 0.0052, 0.3396, 0.583], ["Ga", 0.1681, 0.6678, 0.5418], ["Ga", 0.334, 0.001, 0.5419], ["Ga", 0.1672, 0.1681, 0.5415], ["Ga", 0.3328, 0.5003, 0.542], ["Ga", 0.4999, 0.8336, 0.5418], ["Ga", 0.5009, 0.3342, 0.5417], ["Ga", 0.6673, 0.6672, 0.542], ["Ga", 0.8344, 0.0004, 0.5415], ["Ga", 0.6663, 0.1672, 0.5413], ["Ga", 0.8333, 0.4994, 0.5415], ["Ga", 0.9996, 0.8324, 0.5418], ["Ga", 0.0015, 0.3345, 0.5415], ["N", 0.0, 0.5, 0.5279], ["N", 0.1667, 0.8333, 0.5279], ["N", 0.0, 0.0, 0.5279], ["N", 0.1667, 0.3333, 0.5279], ["N", 0.3333, 0.6667, 0.5279], ["N", 0.3333, 0.1667, 0.5279], ["N", 0.5, 0.5, 0.5279], ["N", 0.6667, 0.8333, 0.5279], ["N", 0.5, 0.0, 0.5279], ["N", 0.6667, 0.3333, 0.5279], ["N", 0.8333, 0.6667, 0.5279], ["N", 0.8333, 0.1667, 0.5279], ["Ga", 0.0, 0.5, 0.4863], ["Ga", 0.1667, 0.8333, 0.4863], ["Ga", 0.0, 0.0, 0.4863], ["Ga", 0.1667, 0.3333, 0.4863], ["Ga", 0.3333, 0.6667, 0.4863], ["Ga", 0.3333, 0.1667, 0.4863], ["Ga", 0.5, 0.5, 0.4863], ["Ga", 0.6667, 0.8333, 0.4863], ["Ga", 0.5, 0.0, 0.4863], ["Ga", 0.6667, 0.3333, 0.4863], ["Ga", 0.8333, 0.6667, 0.4863], ["Ga", 0.8333, 0.1667, 0.4863], ["N", 0.1667, 0.6667, 0.4727], ["N", 0.3333, 1.0, 0.4727], ["N", 0.1667, 0.1667, 0.4727], ["N", 0.3333, 0.5, 0.4727], ["N", 0.5, 0.8333, 0.4727], ["N", 0.5, 0.3333, 0.4727], ["N", 0.6667, 0.6667, 0.4727], ["N", 0.8333, 1.0, 0.4727], ["N", 0.6667, 0.1667, 0.4727], ["N", 0.8333, 0.5, 0.4727], ["N", 0.0, 0.8333, 0.4727], ["N", 1.0, 0.3333, 0.4727], ["Ga", 0.1667, 0.6667, 0.4311], ["Ga", 0.3333, 1.0, 0.4311], ["Ga", 0.1667, 0.1667, 0.4311], ["Ga", 0.3333, 0.5, 0.4311], ["Ga", 0.5, 0.8333, 0.4311], ["Ga", 0.5, 0.3333, 0.4311], ["Ga", 0.6667, 0.6667, 0.4311], ["Ga", 0.8333, 1.0, 0.4311], ["Ga", 0.6667, 0.1667, 0.4311], ["Ga", 0.8333, 0.5, 0.4311], ["Ga", 0.0, 0.8333, 0.4311], ["Ga", 1.0, 0.3333, 0.4311], ["N", 0.0, 0.5, 0.4175], ["N", 0.1667, 0.8333, 0.4175], ["N", 0.0, 0.0, 0.4175], ["N", 0.1667, 0.3333, 0.4175], ["N", 0.3333, 0.6667, 0.4175], ["N", 0.3333, 0.1667, 0.4175], ["N", 0.5, 0.5, 0.4175], ["N", 0.6667, 0.8333, 0.4175], ["N", 0.5, 0.0, 0.4175], ["N", 0.6667, 0.3333, 0.4175], ["N", 0.8333, 0.6667, 0.4175], ["N", 0.8333, 0.1667, 0.4175], ["Ga", 0.0, 0.5, 0.3758], ["Ga", 0.1667, 0.8333, 0.3758], ["Ga", 0.0, 0.0, 0.3758], ["Ga", 0.1667, 0.3333, 0.3758], ["Ga", 0.3333, 0.6667, 0.3758], ["Ga", 0.3333, 0.1667, 0.3758], ["Ga", 0.5, 0.5, 0.3758], ["Ga", 0.6667, 0.8333, 0.3758], ["Ga", 0.5, 0.0, 0.3758], ["Ga", 0.6667, 0.3333, 0.3758], ["Ga", 0.8333, 0.6667, 0.3758], ["Ga", 0.8333, 0.1667, 0.3758], ["N", 0.1667, 0.6667, 0.3622], ["N", 0.3333, 1.0, 0.3622], ["N", 0.1667, 0.1667, 0.3622], ["N", 0.3333, 0.5, 0.3622], ["N", 0.5, 0.8333, 0.3622], ["N", 0.5, 0.3333, 0.3622], ["N", 0.6667, 0.6667, 0.3622], ["N", 0.8333, 1.0, 0.3622], ["N", 0.6667, 0.1667, 0.3622], ["N", 0.8333, 0.5, 0.3622], ["N", 0.0, 0.8333, 0.3622], ["N", 1.0, 0.3333, 0.3622], ["H", 0.3333, 1.0, 0.3405], ["H", 0.1667, 0.1667, 0.3405], ["H", 0.3333, 0.5, 0.3405], ["H", 0.5, 0.8333, 0.3405], ["H", 0.6667, 0.6667, 0.3405], ["H", 0.6667, 0.1667, 0.3405], ["H", 0.8333, 0.5, 0.3405], ["H", 0.0, 0.8333, 0.3405], ["H", 1.0, 0.3333, 0.3405], ["Ga", 0.9924, 0.4972, 0.0006], ["Ga", 0.1623, 0.8291, 0.9978], ["Ga", 0.9931, 0.9951, 0.9983], ["Ga", 0.1595, 0.3292, 0.0011], ["Ga", 0.3303, 0.6653, 0.9988], ["Ga", 0.3255, 0.1589, 0.9993], ["Ga", 0.496, 0.4953, 0.9999], ["Ga", 0.6639, 0.8352, 0.0011], ["Ga", 0.4957, 0.9969, 0.9994], ["Ga", 0.6603, 0.3285, 0.0009], ["Ga", 0.8319, 0.6628, 0.0007], ["Ga", 0.8254, 0.1635, 0.0013], ["N", 0.1635, 0.6642, 0.0133], ["N", 0.3285, 0.9956, 0.0132], ["N", 0.1613, 0.1624, 0.013], ["N", 0.33, 0.497, 0.0129], ["N", 0.4954, 0.8302, 0.0137], ["N", 0.4909, 0.3282, 0.0137], ["N", 0.6628, 0.6646, 0.0129], ["N", 0.8299, 0.9972, 0.0145], ["N", 0.6585, 0.1614, 0.0145], ["N", 0.827, 0.4959, 0.0145], ["N", 0.9971, 0.8314, 0.0131], ["N", 0.9941, 0.3317, 0.0145], ["Ga", 0.1667, 0.667, 0.0545], ["Ga", 0.3326, 0.9991, 0.0546], ["Ga", 0.166, 0.1657, 0.0547], ["Ga", 0.3332, 0.5, 0.0547], ["Ga", 0.4993, 0.833, 0.055], ["Ga", 0.4984, 0.3324, 0.055], ["Ga", 0.6664, 0.6664, 0.0548], ["Ga", 0.8336, 0.9997, 0.0553], ["Ga", 0.6654, 0.1656, 0.0554], ["Ga", 0.8329, 0.4995, 0.0555], ["Ga", 0.0005, 0.8337, 0.0545], ["Ga", 0.9992, 0.3334, 0.0554], ["N", 0.0, 0.5, 0.0689], ["N", 0.1667, 0.8333, 0.0689], ["N", 0.0, 0.0, 0.0689], ["N", 0.1667, 0.3333, 0.0689], ["N", 0.3333, 0.6667, 0.0689], ["N", 0.3333, 0.1667, 0.0689], ["N", 0.5, 0.5, 0.0689], ["N", 0.6667, 0.8333, 0.0689], ["N", 0.5, 0.0, 0.0689], ["N", 0.6667, 0.3333, 0.0689], ["N", 0.8333, 0.6667, 0.0689], ["N", 0.8333, 0.1667, 0.0689], ["Ga", 0.0, 0.5, 0.1105], ["Ga", 0.1667, 0.8333, 0.1105], ["Ga", 0.0, 0.0, 0.1105], ["Ga", 0.1667, 0.3333, 0.1105], ["Ga", 0.3333, 0.6667, 0.1105], ["Ga", 0.3333, 0.1667, 0.1105], ["Ga", 0.5, 0.5, 0.1105], ["Ga", 0.6667, 0.8333, 0.1105], ["Ga", 0.5, 0.0, 0.1105], ["Ga", 0.6667, 0.3333, 0.1105], ["Ga", 0.8333, 0.6667, 0.1105], ["Ga", 0.8333, 0.1667, 0.1105], ["N", 0.1667, 0.6667, 0.1241], ["N", 0.3333, 1.0, 0.1241], ["N", 0.1667, 0.1667, 0.1241], ["N", 0.3333, 0.5, 0.1241], ["N", 0.5, 0.8333, 0.1241], ["N", 0.5, 0.3333, 0.1241], ["N", 0.6667, 0.6667, 0.1241], ["N", 0.8333, 1.0, 0.1241], ["N", 0.6667, 0.1667, 0.1241], ["N", 0.8333, 0.5, 0.1241], ["N", 0.0, 0.8333, 0.1241], ["N", 1.0, 0.3333, 0.1241], ["Ga", 0.1667, 0.6667, 0.1657], ["Ga", 0.3333, 1.0, 0.1657], ["Ga", 0.1667, 0.1667, 0.1657], ["Ga", 0.3333, 0.5, 0.1657], ["Ga", 0.5, 0.8333, 0.1657], ["Ga", 0.5, 0.3333, 0.1657], ["Ga", 0.6667, 0.6667, 0.1657], ["Ga", 0.8333, 1.0, 0.1657], ["Ga", 0.6667, 0.1667, 0.1657], ["Ga", 0.8333, 0.5, 0.1657], ["Ga", 0.0, 0.8333, 0.1657], ["Ga", 1.0, 0.3333, 0.1657], ["N", 0.0, 0.5, 0.1793], ["N", 0.1667, 0.8333, 0.1793], ["N", 0.0, 0.0, 0.1793], ["N", 0.1667, 0.3333, 0.1793], ["N", 0.3333, 0.6667, 0.1793], ["N", 0.3333, 0.1667, 0.1793], ["N", 0.5, 0.5, 0.1793], ["N", 0.6667, 0.8333, 0.1793], ["N", 0.5, 0.0, 0.1793], ["N", 0.6667, 0.3333, 0.1793], ["N", 0.8333, 0.6667, 0.1793], ["N", 0.8333, 0.1667, 0.1793], ["Ga", 0.0, 0.5, 0.221], ["Ga", 0.1667, 0.8333, 0.221], ["Ga", 0.0, 0.0, 0.221], ["Ga", 0.1667, 0.3333, 0.221], ["Ga", 0.3333, 0.6667, 0.221], ["Ga", 0.3333, 0.1667, 0.221], ["Ga", 0.5, 0.5, 0.221], ["Ga", 0.6667, 0.8333, 0.221], ["Ga", 0.5, 0.0, 0.221], ["Ga", 0.6667, 0.3333, 0.221], ["Ga", 0.8333, 0.6667, 0.221], ["Ga", 0.8333, 0.1667, 0.221], ["N", 0.1667, 0.6667, 0.2346], ["N", 0.3333, 1.0, 0.2346], ["N", 0.1667, 0.1667, 0.2346], ["N", 0.3333, 0.5, 0.2346], ["N", 0.5, 0.8333, 0.2346], ["N", 0.5, 0.3333, 0.2346], ["N", 0.6667, 0.6667, 0.2346], ["N", 0.8333, 1.0, 0.2346], ["N", 0.6667, 0.1667, 0.2346], ["N", 0.8333, 0.5, 0.2346], ["N", 0.0, 0.8333, 0.2346], ["N", 1.0, 0.3333, 0.2346], ["H", 0.3333, 1.0, 0.2563], ["H", 0.1667, 0.1667, 0.2563], ["H", 0.3333, 0.5, 0.2563], ["H", 0.5, 0.8333, 0.2563], ["H", 0.6667, 0.6667, 0.2563], ["H", 0.6667, 0.1667, 0.2563], ["H", 0.8333, 0.5, 0.2563], ["H", 0.0, 0.8333, 0.2563], ["H", 1.0, 0.3333, 0.2563], ["Sn", 0.1527, 0.5012, 0.9416], ["Hf", 0.1754, 0.7022, 0.8759], ["O", 0.8002, 0.5223, 0.8371], ["O", 0.9722, 0.143, 0.7653], ["O", 0.5752, 0.5271, 0.8671], ["O", 0.2603, 0.6501, 0.7959], ["O", 0.8532, 0.2624, 0.8677], ["O", 0.3883, 0.5247, 0.6847], ["O", 0.1079, 0.5013, 0.8565], ["O", 0.9692, 0.6587, 0.8827], ["Sn", 0.5955, 0.4714, 0.7351], ["Sn", 0.3119, 0.9665, 0.9346], ["O", 0.0185, 0.7588, 0.6815], ["Sn", 0.5227, 0.8608, 0.9312], ["O", 0.0039, 0.3345, 0.7289], ["O", 0.8035, 0.8719, 0.7853], ["Sn", 0.8788, 0.9614, 0.8276], ["O", 0.3302, 0.6514, 0.9595], ["O", 0.8409, 0.3897, 0.682], ["O", 0.1695, 0.9131, 0.9027], ["O", 0.5803, 0.8593, 0.6864], ["Hf", 0.7968, 0.6571, 0.8654], ["O", 0.4918, 0.1461, 0.9167], ["O", 0.7754, 0.0489, 0.7269], ["O", 0.8872, 0.8759, 0.7364], ["O", 0.6487, 0.3195, 0.6364], ["O", 0.0721, 0.0227, 0.807], ["Sn", 0.3305, 0.3434, 0.6623], ["O", 0.036, 0.1484, 0.8511], ["O", 0.5161, 0.4899, 0.9591], ["O", 0.2271, 0.4517, 0.9071], ["Sn", 0.119, 0.9514, 0.6639], ["O", 0.1539, 0.8294, 0.7692], ["O", 0.4241, 0.309, 0.8236], ["O", 0.784, 0.6741, 0.9095], ["O", 0.905, 0.7096, 0.79], ["O", 0.6678, 0.8611, 0.6355], ["Hf", 0.0595, 0.3174, 0.8784], ["O", 0.2417, 0.4541, 0.7569], ["O", 0.7856, 0.0642, 0.8136], ["O", 0.6831, 0.0265, 0.9111], ["O", 0.9932, 0.5112, 0.9616], ["Sn", 0.6011, 0.2534, 0.7756], ["O", 0.3435, 0.1944, 0.6357], ["O", 0.5434, 0.8713, 0.759], ["O", 0.1376, 0.0649, 0.7396], ["O", 0.8195, 0.611, 0.6343], ["Sn", 0.7487, 0.0178, 0.771], ["O", 0.8047, 0.1462, 0.9633], ["O", 0.5876, 0.6361, 0.7533], ["Sn", 0.4148, 0.6586, 0.7678], ["O", 0.5403, 0.6973, 0.9139], ["O", 0.4818, 0.5106, 0.6354], ["O", 0.2975, 0.0925, 0.6856], ["Sn", 0.4686, 0.3055, 0.8648], ["O", 0.739, 0.7436, 0.8324], ["O", 0.3572, 0.8387, 0.9087], ["O", 0.3491, 0.6723, 0.7278], ["O", 0.3523, 0.6866, 0.638], ["Sn", 0.0444, 0.3466, 0.7741], ["Sn", 0.0965, 0.0214, 0.884], ["Hf", 0.2281, 0.459, 0.7142], ["O", 0.9269, 0.8816, 0.8638], ["O", 0.1478, 0.753, 0.837], ["Hf", 0.4876, 0.1624, 0.6612], ["O", 0.5275, 0.0298, 0.6362], ["O", 0.0441, 0.0124, 0.6335], ["O", 0.2682, 0.1296, 0.8609], ["Sn", 0.7129, 0.2176, 0.9054], ["O", 0.5228, 0.353, 0.677], ["O", 0.6469, 0.314, 0.9631], ["Sn", 0.2853, 0.5449, 0.8292], ["O", 0.0583, 0.1498, 0.9058], ["O", 0.425, 0.3564, 0.9049], ["O", 0.0364, 0.5219, 0.6351], ["O", 0.6374, 0.2088, 0.8131], ["O", 0.3146, 0.8427, 0.686], ["O", 0.6893, 0.6709, 0.6754], ["O", 0.101, 0.6033, 0.914], ["Sn", 0.6974, 0.0324, 0.6602], ["Sn", 0.0786, 0.6766, 0.7985], ["O", 0.1868, 0.8448, 0.636], ["O", 0.1671, 0.2698, 0.6943], ["Sn", 0.0203, 0.9038, 0.7697], ["Hf", 0.9841, 0.1075, 0.719], ["Sn", 0.4975, 0.3058, 0.9398], ["O", 0.1559, 0.8307, 0.9592], ["O", 0.6196, 0.1262, 0.687], ["Sn", 0.6902, 0.6514, 0.7937], ["O", 0.3729, 0.672, 0.8633], ["O", 0.4665, 0.9596, 0.9605], ["Sn", 0.5266, 0.6875, 0.66], ["O", 0.1309, 0.5162, 0.6845], ["O", 0.2775, 0.3908, 0.8577], ["Sn", 0.9879, 0.3486, 0.6597], ["O", 0.4004, 0.1801, 0.7719], ["O", 0.648, 0.8223, 0.9609], ["O", 0.8864, 0.1709, 0.6841], ["O", 0.9794, 0.0015, 0.9597], ["Sn", 0.1889, 0.6915, 0.6608], ["O", 0.9684, 0.9722, 0.6867], ["O", 0.4744, 0.6078, 0.8044], ["O", 0.6203, 0.2612, 0.8691], ["Sn", 0.6709, 0.6726, 0.9419], ["Sn", 0.7777, 0.3364, 0.839], ["Sn", 0.216, 0.2122, 0.8254], ["Sn", 0.7798, 0.2462, 0.7173], ["Sn", 0.3389, 0.138, 0.7316], ["O", 0.8372, 0.1897, 0.6333], ["Sn", 0.8573, 0.7703, 0.701], ["O", 0.1617, 0.3393, 0.6384], ["O", 0.6365, 0.3075, 0.7318], ["O", 0.7543, 0.2086, 0.7623], ["Sn", 0.415, 0.5393, 0.8875], ["O", 0.1633, 0.3517, 0.8084], ["O", 0.1325, 0.3272, 0.9618], ["Hf", 0.7308, 0.4879, 0.6661], ["O", 0.9523, 0.3011, 0.9168], ["O", 0.3274, 0.1469, 0.9592], ["O", 0.8253, 0.6552, 0.9613], ["O", 0.7676, 0.4147, 0.9144], ["Hf", 0.9192, 0.5966, 0.9262], ["O", 0.4415, 0.0322, 0.7326], ["O", 0.6528, 0.4626, 0.7765], ["O", 0.7712, 0.566, 0.7117], ["Sn", 0.4528, 0.8759, 0.717], ["O", 0.97, 0.4597, 0.7935], ["O", 0.3964, 0.3449, 0.7259], ["Sn", 0.9619, 0.1541, 0.9424]]}, "structure_after_r2scan": {"lattice_angstrom": [[9.567, 5.524, 0.0], [-9.567, 5.524, 0.0], [0.0, 0.0, 47.014]], "sites_fractional": [["Ga", 0.004, 0.5066, 0.5958], ["Ga", 0.1684, 0.8381, 0.5963], ["Ga", 0.0058, 0.0016, 0.5965], ["Ga", 0.1664, 0.336, 0.5983], ["Ga", 0.3369, 0.6705, 0.598], ["Ga", 0.3338, 0.1744, 0.5961], ["Ga", 0.5001, 0.5035, 0.5966], ["Ga", 0.6715, 0.8409, 0.5962], ["Ga", 0.5029, 0.0038, 0.597], ["Ga", 0.6677, 0.3342, 0.5972], ["Ga", 0.8331, 0.6629, 0.5979], ["Ga", 0.8353, 0.1716, 0.5944], ["N", 0.1724, 0.673, 0.5834], ["N", 0.336, 0.0064, 0.5839], ["N", 0.1685, 0.173, 0.5827], ["N", 0.3321, 0.5026, 0.5836], ["N", 0.5017, 0.8368, 0.5834], ["N", 0.5032, 0.339, 0.5831], ["N", 0.6688, 0.6711, 0.5842], ["N", 0.8388, 0.0046, 0.5832], ["N", 0.6668, 0.1687, 0.5823], ["N", 0.8343, 0.4979, 0.5828], ["N", 0.9987, 0.8303, 0.5832], ["N", 0.0038, 0.3386, 0.5832], ["Ga", 0.168, 0.6677, 0.5417], ["Ga", 0.334, 0.0011, 0.5419], ["Ga", 0.167, 0.1681, 0.5416], ["Ga", 0.3326, 0.5001, 0.542], ["Ga", 0.4997, 0.8336, 0.5418], ["Ga", 0.5008, 0.3343, 0.5417], ["Ga", 0.6672, 0.6672, 0.5421], ["Ga", 0.8343, 0.0003, 0.5415], ["Ga", 0.6662, 0.1672, 0.5413], ["Ga", 0.8331, 0.4994, 0.5416], ["Ga", 0.9994, 0.8323, 0.5418], ["Ga", 0.0014, 0.3344, 0.5416], ["N", 0.0, 0.5, 0.5279], ["N", 0.1667, 0.8333, 0.5279], ["N", 0.0, 0.0, 0.5279], ["N", 0.1667, 0.3333, 0.5279], ["N", 0.3333, 0.6667, 0.5279], ["N", 0.3333, 0.1667, 0.5279], ["N", 0.5, 0.5, 0.5279], ["N", 0.6667, 0.8333, 0.5279], ["N", 0.5, 0.0, 0.5279], ["N", 0.6667, 0.3333, 0.5279], ["N", 0.8333, 0.6667, 0.5279], ["N", 0.8333, 0.1667, 0.5279], ["Ga", 0.0, 0.5, 0.4863], ["Ga", 0.1667, 0.8333, 0.4863], ["Ga", 0.0, 0.0, 0.4863], ["Ga", 0.1667, 0.3333, 0.4863], ["Ga", 0.3333, 0.6667, 0.4863], ["Ga", 0.3333, 0.1667, 0.4863], ["Ga", 0.5, 0.5, 0.4863], ["Ga", 0.6667, 0.8333, 0.4863], ["Ga", 0.5, 0.0, 0.4863], ["Ga", 0.6667, 0.3333, 0.4863], ["Ga", 0.8333, 0.6667, 0.4863], ["Ga", 0.8333, 0.1667, 0.4863], ["N", 0.1667, 0.6667, 0.4727], ["N", 0.3333, 1.0, 0.4727], ["N", 0.1667, 0.1667, 0.4727], ["N", 0.3333, 0.5, 0.4727], ["N", 0.5, 0.8333, 0.4727], ["N", 0.5, 0.3333, 0.4727], ["N", 0.6667, 0.6667, 0.4727], ["N", 0.8333, 1.0, 0.4727], ["N", 0.6667, 0.1667, 0.4727], ["N", 0.8333, 0.5, 0.4727], ["N", 0.0, 0.8333, 0.4727], ["N", 1.0, 0.3333, 0.4727], ["Ga", 0.1667, 0.6667, 0.4311], ["Ga", 0.3333, 1.0, 0.4311], ["Ga", 0.1667, 0.1667, 0.4311], ["Ga", 0.3333, 0.5, 0.4311], ["Ga", 0.5, 0.8333, 0.4311], ["Ga", 0.5, 0.3333, 0.4311], ["Ga", 0.6667, 0.6667, 0.4311], ["Ga", 0.8333, 1.0, 0.4311], ["Ga", 0.6667, 0.1667, 0.4311], ["Ga", 0.8333, 0.5, 0.4311], ["Ga", 0.0, 0.8333, 0.4311], ["Ga", 1.0, 0.3333, 0.4311], ["N", 0.0, 0.5, 0.4175], ["N", 0.1667, 0.8333, 0.4175], ["N", 0.0, 0.0, 0.4175], ["N", 0.1667, 0.3333, 0.4175], ["N", 0.3333, 0.6667, 0.4175], ["N", 0.3333, 0.1667, 0.4175], ["N", 0.5, 0.5, 0.4175], ["N", 0.6667, 0.8333, 0.4175], ["N", 0.5, 0.0, 0.4175], ["N", 0.6667, 0.3333, 0.4175], ["N", 0.8333, 0.6667, 0.4175], ["N", 0.8333, 0.1667, 0.4175], ["Ga", 0.0, 0.5, 0.3758], ["Ga", 0.1667, 0.8333, 0.3758], ["Ga", 0.0, 0.0, 0.3758], ["Ga", 0.1667, 0.3333, 0.3758], ["Ga", 0.3333, 0.6667, 0.3758], ["Ga", 0.3333, 0.1667, 0.3758], ["Ga", 0.5, 0.5, 0.3758], ["Ga", 0.6667, 0.8333, 0.3758], ["Ga", 0.5, 0.0, 0.3758], ["Ga", 0.6667, 0.3333, 0.3758], ["Ga", 0.8333, 0.6667, 0.3758], ["Ga", 0.8333, 0.1667, 0.3758], ["N", 0.1667, 0.6667, 0.3622], ["N", 0.3333, 1.0, 0.3622], ["N", 0.1667, 0.1667, 0.3622], ["N", 0.3333, 0.5, 0.3622], ["N", 0.5, 0.8333, 0.3622], ["N", 0.5, 0.3333, 0.3622], ["N", 0.6667, 0.6667, 0.3622], ["N", 0.8333, 1.0, 0.3622], ["N", 0.6667, 0.1667, 0.3622], ["N", 0.8333, 0.5, 0.3622], ["N", 0.0, 0.8333, 0.3622], ["N", 1.0, 0.3333, 0.3622], ["H", 0.3333, 1.0, 0.3405], ["H", 0.1667, 0.1667, 0.3405], ["H", 0.3333, 0.5, 0.3405], ["H", 0.5, 0.8333, 0.3405], ["H", 0.6667, 0.6667, 0.3405], ["H", 0.6667, 0.1667, 0.3405], ["H", 0.8333, 0.5, 0.3405], ["H", 0.0, 0.8333, 0.3405], ["H", 1.0, 0.3333, 0.3405], ["Ga", 0.996, 0.4973, 0.0005], ["Ga", 0.166, 0.83, 0.9977], ["Ga", 0.9963, 0.9954, 0.9985], ["Ga", 0.1624, 0.3293, 0.0012], ["Ga", 0.3339, 0.6658, 0.9991], ["Ga", 0.3297, 0.1596, 0.9991], ["Ga", 0.499, 0.4948, 0.9998], ["Ga", 0.6672, 0.8348, 0.0011], ["Ga", 0.499, 0.9963, 0.9996], ["Ga", 0.6638, 0.329, 0.0012], ["Ga", 0.8356, 0.663, 0.0008], ["Ga", 0.8288, 0.1634, 0.0009], ["N", 0.1668, 0.6648, 0.0131], ["N", 0.3321, 0.996, 0.0131], ["N", 0.1651, 0.1629, 0.0128], ["N", 0.3332, 0.4971, 0.0128], ["N", 0.4991, 0.8304, 0.0136], ["N", 0.4942, 0.3283, 0.0137], ["N", 0.6659, 0.6642, 0.0127], ["N", 0.8328, 0.9972, 0.0144], ["N", 0.6621, 0.1615, 0.0143], ["N", 0.8311, 0.4965, 0.0145], ["N", 0.0007, 0.8317, 0.013], ["N", 0.9971, 0.3316, 0.0143], ["Ga", 0.1669, 0.6671, 0.0546], ["Ga", 0.3331, 0.9992, 0.0546], ["Ga", 0.1665, 0.1657, 0.0547], ["Ga", 0.3335, 0.5, 0.0548], ["Ga", 0.4997, 0.8332, 0.0551], ["Ga", 0.4987, 0.3324, 0.0551], ["Ga", 0.6667, 0.6664, 0.0549], ["Ga", 0.8338, 0.9999, 0.0553], ["Ga", 0.6659, 0.1655, 0.0553], ["Ga", 0.8334, 0.4996, 0.0555], ["Ga", 0.0009, 0.8338, 0.0546], ["Ga", 0.9993, 0.3334, 0.0554], ["N", 0.0, 0.5, 0.0689], ["N", 0.1667, 0.8333, 0.0689], ["N", 0.0, 0.0, 0.0689], ["N", 0.1667, 0.3333, 0.0689], ["N", 0.3333, 0.6667, 0.0689], ["N", 0.3333, 0.1667, 0.0689], ["N", 0.5, 0.5, 0.0689], ["N", 0.6667, 0.8333, 0.0689], ["N", 0.5, 0.0, 0.0689], ["N", 0.6667, 0.3333, 0.0689], ["N", 0.8333, 0.6667, 0.0689], ["N", 0.8333, 0.1667, 0.0689], ["Ga", 0.0, 0.5, 0.1105], ["Ga", 0.1667, 0.8333, 0.1105], ["Ga", 0.0, 0.0, 0.1105], ["Ga", 0.1667, 0.3333, 0.1105], ["Ga", 0.3333, 0.6667, 0.1105], ["Ga", 0.3333, 0.1667, 0.1105], ["Ga", 0.5, 0.5, 0.1105], ["Ga", 0.6667, 0.8333, 0.1105], ["Ga", 0.5, 0.0, 0.1105], ["Ga", 0.6667, 0.3333, 0.1105], ["Ga", 0.8333, 0.6667, 0.1105], ["Ga", 0.8333, 0.1667, 0.1105], ["N", 0.1667, 0.6667, 0.1241], ["N", 0.3333, 1.0, 0.1241], ["N", 0.1667, 0.1667, 0.1241], ["N", 0.3333, 0.5, 0.1241], ["N", 0.5, 0.8333, 0.1241], ["N", 0.5, 0.3333, 0.1241], ["N", 0.6667, 0.6667, 0.1241], ["N", 0.8333, 1.0, 0.1241], ["N", 0.6667, 0.1667, 0.1241], ["N", 0.8333, 0.5, 0.1241], ["N", 0.0, 0.8333, 0.1241], ["N", 1.0, 0.3333, 0.1241], ["Ga", 0.1667, 0.6667, 0.1657], ["Ga", 0.3333, 1.0, 0.1657], ["Ga", 0.1667, 0.1667, 0.1657], ["Ga", 0.3333, 0.5, 0.1657], ["Ga", 0.5, 0.8333, 0.1657], ["Ga", 0.5, 0.3333, 0.1657], ["Ga", 0.6667, 0.6667, 0.1657], ["Ga", 0.8333, 1.0, 0.1657], ["Ga", 0.6667, 0.1667, 0.1657], ["Ga", 0.8333, 0.5, 0.1657], ["Ga", 0.0, 0.8333, 0.1657], ["Ga", 1.0, 0.3333, 0.1657], ["N", 0.0, 0.5, 0.1793], ["N", 0.1667, 0.8333, 0.1793], ["N", 0.0, 0.0, 0.1793], ["N", 0.1667, 0.3333, 0.1793], ["N", 0.3333, 0.6667, 0.1793], ["N", 0.3333, 0.1667, 0.1793], ["N", 0.5, 0.5, 0.1793], ["N", 0.6667, 0.8333, 0.1793], ["N", 0.5, 0.0, 0.1793], ["N", 0.6667, 0.3333, 0.1793], ["N", 0.8333, 0.6667, 0.1793], ["N", 0.8333, 0.1667, 0.1793], ["Ga", 0.0, 0.5, 0.221], ["Ga", 0.1667, 0.8333, 0.221], ["Ga", 0.0, 0.0, 0.221], ["Ga", 0.1667, 0.3333, 0.221], ["Ga", 0.3333, 0.6667, 0.221], ["Ga", 0.3333, 0.1667, 0.221], ["Ga", 0.5, 0.5, 0.221], ["Ga", 0.6667, 0.8333, 0.221], ["Ga", 0.5, 0.0, 0.221], ["Ga", 0.6667, 0.3333, 0.221], ["Ga", 0.8333, 0.6667, 0.221], ["Ga", 0.8333, 0.1667, 0.221], ["N", 0.1667, 0.6667, 0.2346], ["N", 0.3333, 1.0, 0.2346], ["N", 0.1667, 0.1667, 0.2346], ["N", 0.3333, 0.5, 0.2346], ["N", 0.5, 0.8333, 0.2346], ["N", 0.5, 0.3333, 0.2346], ["N", 0.6667, 0.6667, 0.2346], ["N", 0.8333, 1.0, 0.2346], ["N", 0.6667, 0.1667, 0.2346], ["N", 0.8333, 0.5, 0.2346], ["N", 0.0, 0.8333, 0.2346], ["N", 1.0, 0.3333, 0.2346], ["H", 0.3333, 1.0, 0.2563], ["H", 0.1667, 0.1667, 0.2563], ["H", 0.3333, 0.5, 0.2563], ["H", 0.5, 0.8333, 0.2563], ["H", 0.6667, 0.6667, 0.2563], ["H", 0.6667, 0.1667, 0.2563], ["H", 0.8333, 0.5, 0.2563], ["H", 0.0, 0.8333, 0.2563], ["H", 1.0, 0.3333, 0.2563], ["Sn", 0.1653, 0.504, 0.9416], ["Hf", 0.1847, 0.7086, 0.8774], ["O", 0.8198, 0.5277, 0.8374], ["O", 0.9712, 0.1413, 0.7654], ["O", 0.584, 0.5255, 0.8659], ["O", 0.254, 0.6436, 0.7962], ["O", 0.8638, 0.2605, 0.8659], ["O", 0.3834, 0.5227, 0.6851], ["O", 0.1147, 0.5017, 0.8567], ["O", 0.9792, 0.665, 0.8842], ["Sn", 0.5922, 0.4704, 0.7353], ["Sn", 0.3228, 0.9685, 0.9347], ["O", 0.0182, 0.7568, 0.6819], ["Sn", 0.5311, 0.8597, 0.9311], ["O", 0.9995, 0.3367, 0.7302], ["O", 0.8015, 0.8703, 0.7854], ["Sn", 0.8843, 0.9624, 0.8276], ["O", 0.3396, 0.6546, 0.9597], ["O", 0.8355, 0.3857, 0.6822], ["O", 0.1857, 0.9154, 0.9015], ["O", 0.5766, 0.8572, 0.6867], ["Hf", 0.8059, 0.6574, 0.8655], ["O", 0.503, 0.1456, 0.916], ["O", 0.7751, 0.0456, 0.7274], ["O", 0.8866, 0.8675, 0.7368], ["O", 0.644, 0.3179, 0.6366], ["O", 0.0747, 0.0203, 0.8063], ["Sn", 0.3267, 0.3417, 0.6627], ["O", 0.044, 0.1468, 0.8505], ["O", 0.5217, 0.488, 0.9589], ["O", 0.2352, 0.4488, 0.9072], ["Sn", 0.1154, 0.949, 0.6639], ["O", 0.15, 0.8198, 0.7703], ["O", 0.4329, 0.3111, 0.8228], ["O", 0.785, 0.6659, 0.9093], ["O", 0.9019, 0.7052, 0.7905], ["O", 0.6646, 0.8597, 0.6359], ["Hf", 0.0679, 0.3155, 0.8779], ["O", 0.2389, 0.454, 0.7572], ["O", 0.7919, 0.0669, 0.8137], ["O", 0.6884, 0.0219, 0.9099], ["O", 0.0016, 0.5108, 0.9613], ["Sn", 0.5945, 0.2517, 0.7762], ["O", 0.34, 0.1927, 0.6358], ["O", 0.5402, 0.87, 0.7597], ["O", 0.1345, 0.0599, 0.7398], ["O", 0.8189, 0.612, 0.6349], ["Sn", 0.7467, 0.0163, 0.7714], ["O", 0.8132, 0.1455, 0.9628], ["O", 0.583, 0.6344, 0.7532], ["Sn", 0.4119, 0.6581, 0.7682], ["O", 0.5452, 0.6935, 0.9138], ["O", 0.4787, 0.5078, 0.6358], ["O", 0.293, 0.0895, 0.6856], ["Sn", 0.4817, 0.3053, 0.8637], ["O", 0.7428, 0.7453, 0.8328], ["O", 0.3638, 0.8359, 0.9089], ["O", 0.3453, 0.6713, 0.7281], ["O", 0.3489, 0.6837, 0.6383], ["Sn", 0.0453, 0.3429, 0.7753], ["Sn", 0.108, 0.0205, 0.8833], ["Hf", 0.2223, 0.459, 0.7146], ["O", 0.9371, 0.8811, 0.8632], ["O", 0.1546, 0.7556, 0.8379], ["Hf", 0.4826, 0.1596, 0.6613], ["O", 0.524, 0.0279, 0.6365], ["O", 0.0355, 0.0063, 0.6339], ["O", 0.2789, 0.129, 0.8598], ["Sn", 0.7234, 0.215, 0.9032], ["O", 0.5185, 0.35, 0.6776], ["O", 0.6587, 0.3226, 0.9632], ["Sn", 0.2871, 0.5446, 0.8299], ["O", 0.0693, 0.1471, 0.9055], ["O", 0.4367, 0.3549, 0.904], ["O", 0.0336, 0.5195, 0.6352], ["O", 0.6403, 0.2141, 0.8133], ["O", 0.3115, 0.8398, 0.686], ["O", 0.6846, 0.6679, 0.6759], ["O", 0.1057, 0.5974, 0.9137], ["Sn", 0.6933, 0.0307, 0.6604], ["Sn", 0.074, 0.6725, 0.8007], ["O", 0.1832, 0.8431, 0.636], ["O", 0.1632, 0.2686, 0.6951], ["Sn", 0.0198, 0.8975, 0.7698], ["Hf", 0.9825, 0.1039, 0.7192], ["Sn", 0.5098, 0.3058, 0.939], ["O", 0.1656, 0.8325, 0.9589], ["O", 0.6145, 0.122, 0.6876], ["Sn", 0.6876, 0.6522, 0.794], ["O", 0.3818, 0.6702, 0.8636], ["O", 0.4761, 0.961, 0.9603], ["Sn", 0.5228, 0.6854, 0.6603], ["O", 0.1254, 0.5146, 0.6848], ["O", 0.2829, 0.3883, 0.8574], ["Sn", 0.9837, 0.3464, 0.6599], ["O", 0.3929, 0.1746, 0.7727], ["O", 0.6554, 0.8218, 0.9606], ["O", 0.8835, 0.1692, 0.6845], ["O", 0.9867, 0.0016, 0.9598], ["Sn", 0.1851, 0.6896, 0.6607], ["O", 0.9649, 0.9683, 0.6872], ["O", 0.4754, 0.6107, 0.8046], ["O", 0.6362, 0.2653, 0.8675], ["Sn", 0.6754, 0.6697, 0.9419], ["Sn", 0.7978, 0.3409, 0.8363], ["Sn", 0.2248, 0.2115, 0.8248], ["Sn", 0.776, 0.2428, 0.7179], ["Sn", 0.3363, 0.1374, 0.7319], ["O", 0.8333, 0.1881, 0.6336], ["Sn", 0.8556, 0.7659, 0.7009], ["O", 0.1586, 0.3367, 0.6388], ["O", 0.6301, 0.3041, 0.7322], ["O", 0.7443, 0.2016, 0.7623], ["Sn", 0.4231, 0.5357, 0.8871], ["O", 0.1684, 0.3495, 0.8084], ["O", 0.1374, 0.3277, 0.9617], ["Hf", 0.7268, 0.4853, 0.6661], ["O", 0.9545, 0.2917, 0.9152], ["O", 0.34, 0.1484, 0.9588], ["O", 0.8318, 0.6547, 0.9612], ["O", 0.7749, 0.4097, 0.9141], ["Hf", 0.9235, 0.5914, 0.9267], ["O", 0.4321, 0.0254, 0.7335], ["O", 0.6499, 0.4625, 0.7767], ["O", 0.768, 0.5623, 0.7118], ["Sn", 0.4493, 0.8744, 0.7171], ["O", 0.965, 0.447, 0.7977], ["O", 0.3928, 0.3431, 0.7267], ["Sn", 0.9705, 0.1534, 0.942]]}, "definitions": "The barrier for holes is the channel's valence edge less the insulator's, and that for electrons is the insulator's conduction edge less the channel's. By our own rule, the glass's valence edge passes over one filled level for every 20 anions, which in oxides usually puts it 0.2 to 0.7 eV under the highest, and with nitrogen can put it further. Its conduction edge passes over up to as many empty levels that are spread over fewer than ten atoms.", "run_times": ["r²SCAN and HSE06 on the channel's crystal (4 atoms): 11 s on 16 vCPUs (Intel Xeon).", "melt, quench and vibrations of the glass with PET-MAD, 6 runs (105 atoms): 2,421 to 2,535 s each on 4 vCPUs (AMD EPYC).", "r²SCAN relaxation of the glass in the DFT code, 6 runs (105 atoms): 154 to 639 s each on 16 vCPUs (AMD EPYC, Intel Xeon).", "levels of the glass in the DFT code, once with HSE06 and twice with dielectric-dependent PBE0, 6 runs (105 atoms): 308 to 719 s each on 16 vCPUs (AMD EPYC, Intel Xeon).", "melt and quench of the insulator on the channel with PET-MAD, 10 runs (297 atoms): 724 to 1,535 s each on 16 vCPUs (AMD EPYC, Intel Xeon).", "r²SCAN relaxation of the stack in the DFT code, 10 runs (387 atoms): 436 to 2,059 s each on 16 vCPUs (AMD EPYC, Intel Xeon)."]}